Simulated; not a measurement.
{"formula": "CaAg3Al", "space_group": "P6_3/mmc", "property": "Bader charges", "method": {"name": "r²SCAN, with Bader's analysis of the density", "program": "our DFT code", "known_error": "In our tests on over 100 crystals, our DFT code's and VASP's mean charges of an element differed by 0.01 e in the median, and by about 0.3 e at most, in perchlorates, where our DFT code's match a calculation with all the electrons."}, "notes": ["A Bader charge is not an oxidation state: in a salt it's usually smaller, and in an alloy it also counts how the atoms share the space.", "Our own script averages the atoms' charges, and gives any maximum of the density on a bond between two like atoms of a non-metal or metalloid to those atoms.", "Electrons between the atoms, as in an electride, count as an atom's unless the density has a maximum there."], "structure": {"cell": {"a": 6.62, "c": 5.524}, "sites": [["Ca", "2c", "1/3", "2/3", 0.25], ["Ag", "6h", 0.8062, 0.6124, 0.25], ["Al", "2a", 0, 0, 0]], "relaxed_in": "r²SCAN", "starting_structure": "a calculated one from the Alexandria database"}, "values": {"mean_charges_e": {"Ca": 1.45, "Ag": -0.9, "Al": 1.26}, "mean_basin_volumes_Å3": {"Ca": 14.7, "Ag": 26.6, "Al": 10.4}}, "ground_state": {"method": "r²SCAN", "program": "our DFT code", "energy_above_hull_meV_per_atom": 91, "magnetic_order": "none"}, "run_times": {"this_property": ["Our DFT code, r²SCAN single point with Bader charges (10 atoms, 576 k-points): 41 s on 4 vCPUs (Intel Xeon)."]}}